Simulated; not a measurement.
{"formula": "Y2MnC2", "space_group": "C2/m", "property": "magnetic ground state among collinear orders", "method": {"name": "r²SCAN", "program": "dft", "known_error": "On metals of V to Ni other than oxides and halides in our tests, it told rightly whether a magnet has a net moment or is an antiferromagnet in 82 of 96, made strong magnets' net moments 14% too large on average, and gave moments to 13 of 22 that have no magnetic order. Its competing phases and elements may have used any of our builds. Put on one zero, their energies agreed within 0.13 meV per atom in nine of ten, but about one magnetic run in fifty ended in another state."}, "notes": ["The moments are spins alone, and a site's is that within a sphere whose radius is about 0.4 of its atom's shortest bond.", "A label such as Y1 counts that element's sites, in the structure's order.", "Plain r²SCAN's moments in the antiferromagnetic metals that we tested were about right where the measured ones are large, but 1 to 2 μB too high where those are about 2 μB or less. Plain r²SCAN also gives moments, small or large, to many metals that have no magnetic order."], "caution": "Some of these results are doubtful; see the notes after them.", "structure": {"cell": {"a": 11, "b": 5.083, "c": 6.734, "beta": 119.59}, "sites": [["Y", "4i", 0.0323, 0, 0.2712], ["Y", "4i", 0.3211, 0, 0.8905], ["Mn", "4i", 0.3683, 0, 0.3722], ["C", "4i", 0.1855, 0, 0.1117], ["C", "4i", 0.4861, 0, 0.709]], "relaxed_in": "r²SCAN", "starting_structure": "a calculated one from the Alexandria database"}, "values": {"magnetic_order": "antiferromagnetic", "kind_of_order_is_decided_in_this_method": true, "net_moment_μB_per_formula_unit": 0.0, "site_moments_μB": {"Y1": [0.07, -0.07], "Y2": [0.04, -0.04], "Mn": [2.35, -2.35], "C1": [0.12, -0.12], "C2": [0.18, -0.18]}, "list_of_orders": [{"order": "the ground state's order (spins opposed in none of the Mn–Mn pairs at 2.53 Å, all at 4.52 Å and all at 5.01 Å)", "energy_meV_per_magnetic_atom": -87}, {"order": "spins opposed in all of the Mn–Mn pairs at 2.53 Å, none at 4.52 Å and all at 5.01 Å (1.8 μB on Mn)", "energy_meV_per_magnetic_atom": -45}, {"order": "spins opposed in none of the Mn–Mn pairs at 2.53 Å, none at 4.52 Å and all at 5.01 Å", "energy_meV_per_magnetic_atom": -44}, {"order": "spins opposed in all of the Mn–Mn pairs at 2.53 Å, all at 4.52 Å and all at 5.01 Å (1.8 μB on Mn)", "energy_meV_per_magnetic_atom": -43}, {"order": "parallel spins (1.9 μB on Mn)", "energy_meV_per_magnetic_atom": 0}]}, "ground_state": {"method": "r²SCAN", "program": "dft", "energy_above_hull_meV_per_atom": 30}, "notes_on_the_results": {"notes": ["By their coarse meshes of k-points, the list's energies can be several meV off.", "Another structure of this formula, one built by analogy with a form of Y₂ReC₂, in space group Pnma, lies 6 meV per atom below the crystal.", "Spins are parallel out to 2.54 Å, and opposed in all of the Mn–Mn pairs at 4.54 Å and in all at 5.05 Å. The spins form alternating (1 0 −1) layers, 3.3 Å apart.", "This is the lowest state found from 18 collinear starts. The list's distances and energies, per Mn, are from rougher runs with fewer k-points, on the structure relaxed from parallel spins. With the two compared states relaxed and with the full k-points, this state lies 115 meV per Mn below parallel spins. The list leaves out further states, from −36 up."]}}